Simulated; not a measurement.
{"formula": "FeF2", "space_group": "P4_2/mnm", "property": "relaxed structure and ground state", "method": {"name": "r²SCAN+D4", "program": "dft", "in_general": "The crystal is relaxed with density functional theory in a plane-wave PAW code, using r²SCAN+D4, with spin. That is r²SCAN, a meta-GGA functional, with the D4 correction for dispersion forces. DFT starts from a learned potential's guess (PET-MAD or PET-OMat) where that lies near the starting structure, and from the starting structure too where the guess goes far. A few collinear magnetic orders are tried wherever a moment survives, and the relaxation keeps the starting symmetry unless such an order lowers it. All this is at 0 K, for perfectly ordered crystals, without zero-point energy, spin–orbit coupling or a Hubbard U. D4 adds an attraction between pairs of atoms, whose strength goes by their elements, their numbers of neighbours and their estimated charges, and a term for triples. For many elements the pairs' strength can change abruptly with the number of neighbours, which put steps of up to 40 meV per atom in the energies of their measured crystals as we scaled the cells. Such steps turned up with Be, Na, Mg, K, Ca, Cr, Mn, Fe, Co, Ni, Rb, Sr, Tc, Ru, Pd, In, Sn, Cs, Ba, Eu, Re, Os, Tl and Pb, though seldom with some of them. Smaller ones, of up to about 7 meV per atom, also turned up with some of the other elements, most often Mo and W."}, "notes": ["The dispersion term of r²SCAN+D4 can change abruptly with an atom's number of neighbours. As we scaled measured crystals' cells, this put steps of up to 39 meV per atom in the energies of some with Fe. We didn't check this crystal or its elements' references for such a step. One could make its cell and energy wrong."], "structure": {"cell": {"a": 4.639, "c": 3.324}, "sites": [["Fe", "2a", 0, 0, 0], ["F", "4f", 0.3007, 0.3007, 0]], "relaxed_in": "r²SCAN+D4", "starting_structure": "a measured one from the Crystallography Open Database", "before_relaxation": {"space_group": "P4_2/mnm", "cell": {"a": 4.695, "c": 3.31}, "sites": [["Fe", "2a", 0, 0, 0], ["F", "4f", 0.301, 0.301, 0]]}}, "values": {"volume_Å3_per_atom": 11.92, "density_g_per_cm3": 4.36, "formation_energy_eV_per_atom": -2.395, "band_gap_eV": 1.28, "least_direct_gap_eV": 1.28, "magnetic_order": "antiferromagnetic", "net_spin_moment_μB_per_formula_unit": 0.0, "largest_atomic_spin_moment_μB": 3.39}, "measured": ["Measured at an unlisted temperature: a = 4.695 Å and c = 3.310 Å (Baur and Khan, Acta Crystallographica B, 1971; COD 9007536). The relaxed volume is 2.0% smaller. In the measured cell, the relaxed fractional coordinates put every atom within 0.01 Å of its measured place."], "notes_on_the_results": {"notes": ["Relaxed FeF₂: space group P4_2/mnm, 6 atoms in the primitive cell, 11.92 Å³ per atom, 4.36 g/cm³", "Neighbours: Fe has 6 F (2 at 1.97 and 4 at 2.11 Å) [FeF₆ octahedron, angles 76 to 104°]. F has 3 Fe (1 at 1.97 and 2 at 2.11 Å). The shortest Fe–Fe distance is 3.32 Å.", "Formation energy: −2.395 eV per atom, from ferromagnetic bcc Fe (space group Im-3m) and F₂ molecules.", "Magnetism: antiferromagnetic, with no net moment. Spins are parallel out to 3.32 Å, and opposed in all of the Fe–Fe pairs at 3.68 Å and in none at 4.64 Å. The spins form alternating (100) layers, 2.3 Å apart. The moments within atomic spheres, whose radii are about 0.4 of each atom's shortest bond and so grow with it, are Fe ±3.39 μB.", "This is the lowest state found from nine collinear starts. On the structure relaxed from parallel spins, rougher runs with fewer k-points give the states these energies in meV per Fe, by the share of Fe–Fe pairs that are opposed: this order (none at 3.34 Å, all at 3.68 Å and none at 4.64 Å), −34; none at 3.34 Å, half at 3.68 Å and all at 4.64 Å, −18.2; none at 3.34 Å, half at 3.68 Å and half at 4.64 Å, −17.8; half at 3.34 Å, half at 3.68 Å and half at 4.64 Å, −16.6; all at 3.34 Å, half at 3.68 Å and none at 4.64 Å, −15.2; parallel, 0. With each relaxed and with the full k-points, this state lies 35 meV per Fe below parallel spins. The list leaves out further states, from −15.2 up.", "Band gap (r²SCAN+D4): 1.28 eV, direct, at A. The valence bands are as high at a point near k = (0.5, 0.5, 0.38), to within 0.01 eV. Here k is in the reciprocal axes of the conventional cell."]}, "run_times": {"this_calculation": ["r²SCAN+D4 single point, 16 runs: from 1 s (6 atoms, 72 k-points, light settings) to 24 s (24 atoms, 32 k-points, spin-polarised, light settings) on 4 vCPUs, summing to 2.2 min.", "r²SCAN+D4 relaxation (6 atoms, 175 k-points, spin-polarised, 6 steps): 33 s on 4 vCPUs (Intel Xeon).", "r²SCAN+D4 relaxation (6 atoms, 504 k-points, spin-polarised, 6 steps): 62 s on 16 vCPUs (Intel Xeon).", "r²SCAN+D4 single point with band energies, 2 runs (6 atoms, 504 k-points, spin-polarised): 19 s (bands at 52 k-points) and 31 s (bands at 143 k-points) on 4 vCPUs.", "Together these used 31 vCPU-minutes."]}}